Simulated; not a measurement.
{"series": "CH2CHCHCH* → CH2CHCCH* + H*, on the clean faces of conductors", "what_changes": "the face", "about": "These values are gathered from the members' own records, and the series may have further members that aren't given here. A pair of members is compared in the methods that have both. The methods disagree on it if two put it in opposite orders, each by more than any stated margin, and it's otherwise too close to tell if one is within that margin. Signs are counted likewise. A percentage is null where the mean size is within the margin. Agreement between methods doesn't show that they're right.", "quantities": [{"quantity": "the reaction's energy, in eV", "methods_and_checks": ["Plane-wave PAW DFT. rev-vdW-DF2 made the structures and vibrations, from starts that learned potentials proposed, and r²SCAN+rVV10, optB88-vdW and RPBE are single points on those structures. optB88-vdW is close kin to rev-vdW-DF2, so their agreement shows little, and RPBE has no dispersion, so it binds large fragments too weakly. A star marks what is adsorbed. Each fragment is alone in its cell on a clean face, where a film that grows is crowded and rough. Energies are electronic, with no zero-point energy unless they say so. Against 9 binding energies of H, O and small molecules on Ru, Rh and Ir, derived from measurements, the mean absolute error was 0.33 eV (29% of the mean size) in rev-vdW-DF2, 0.49 (43%) in r²SCAN+rVV10, 0.33 (29%) in optB88-vdW and 0.29 (25%) in RPBE. In rev-vdW-DF2, all of them were too strong. RPBE's error is mostly that of NH₃ and two alkanes, which it binds too weakly or not at all. In rev-vdW-DF2, 7 differences between them of over 0.2 eV (0.61 on average) were 25% off, and 100% had the right sign. So rev-vdW-DF2 missed our pass mark (0.2 eV and 25%, with differences under 50% off and 85% right in sign). Trends between faces are barely tested. No measured case had a halogen, a precursor or a large ligand, or was on Mo or a compound."], "members": [{"member": "Ir(100)", "rev-vdW-DF2": -0.34, "r²SCAN+rVV10": -0.43, "optB88-vdW": -0.25, "RPBE": -0.26}, {"member": "Rh(100)", "rev-vdW-DF2": -0.34, "r²SCAN+rVV10": -0.44, "optB88-vdW": -0.25, "RPBE": -0.21}, {"member": "Ru(10-15)", "rev-vdW-DF2": -0.44, "r²SCAN+rVV10": -0.45, "optB88-vdW": -0.49, "RPBE": -0.43}], "agreement": {"margin": 0.05, "all methods but RPBE": {"on_each_member's_sign": {"agree": 3, "disagree": 0}, "on_each_pair's_order": {"agree": 0, "disagree": 0, "too_close_to_tell": 3}}, "all methods": {"on_each_member's_sign": {"agree": 3, "disagree": 0}, "on_each_pair's_order": {"agree": 0, "disagree": 0, "too_close_to_tell": 3}}, "r²SCAN+rVV10 against rev-vdW-DF2": {"on_each_member's_sign": {"agree": 3, "disagree": 0}, "on_each_pair's_order": {"agree": 0, "disagree": 0, "too_close_to_tell": 3}, "mean_difference": -0.0667, "mean_absolute_difference_as_percent_of_the_mean_size": 17.9, "mean_absolute_difference_in_changes_between_members_as_percent_of_their_mean_size": 90.0}, "optB88-vdW against rev-vdW-DF2": {"on_each_member's_sign": {"agree": 3, "disagree": 0}, "on_each_pair's_order": {"agree": 2, "disagree": 0, "too_close_to_tell": 1}, "mean_difference": 0.0433, "mean_absolute_difference_as_percent_of_the_mean_size": 20.5, "mean_absolute_difference_in_changes_between_members_as_percent_of_their_mean_size": 140.0}, "RPBE against rev-vdW-DF2": {"on_each_member's_sign": {"agree": 3, "disagree": 0}, "on_each_pair's_order": {"agree": 2, "disagree": 0, "too_close_to_tell": 1}, "mean_difference": 0.0733, "mean_absolute_difference_as_percent_of_the_mean_size": 19.6, "mean_absolute_difference_in_changes_between_members_as_percent_of_their_mean_size": 120.0}}}, {"quantity": "the barrier, as the rise from the reactants to the highest of them, the top and the products, in eV", "methods_and_checks": ["Plane-wave PAW DFT. rev-vdW-DF2 made the structures and vibrations, from starts that learned potentials proposed, and r²SCAN+rVV10, optB88-vdW and RPBE are single points on those structures. optB88-vdW is close kin to rev-vdW-DF2, so their agreement shows little, and RPBE has no dispersion, so it binds large fragments too weakly. A star marks what is adsorbed. Each fragment is alone in its cell on a clean face, where a film that grows is crowded and rough. Energies are electronic, with no zero-point energy unless they say so. Against 15 barriers of small molecules on Ru, Rh, Ir and NiAl, derived from measurements (three are those of functionals that match molecular beams, one of them RPBE), the mean absolute error was 0.41 eV (46% of the mean size) in rev-vdW-DF2, 0.50 (55%) in r²SCAN+rVV10, 0.35 (39%) in optB88-vdW and 0.16 (18%) in RPBE. On average rev-vdW-DF2 put the 7 from the gas 0.56 eV (77%) too low, the 5 splittings on the surface 0.29 eV (31%) too low and the 3 recombinations 0.28 eV (22%) too high. In rev-vdW-DF2, 29 differences between them of over 0.2 eV (0.87 on average) were 58% off, and 86% had the right sign. So rev-vdW-DF2 missed our pass mark (0.2 eV and 25%, with differences under 50% off and 85% right in sign). RPBE met it. Trends between faces are barely tested. No measured case had a halogen, a precursor or a large ligand, or was on Mo or a silicide."], "members": [{"member": "Ir(100)", "rev-vdW-DF2": 0.36, "r²SCAN+rVV10": 0.33, "optB88-vdW": 0.46, "RPBE": 0.43}, {"member": "Rh(100)", "rev-vdW-DF2": 0.28, "r²SCAN+rVV10": 0.25, "optB88-vdW": 0.38, "RPBE": 0.38}, {"member": "Ru(10-15)", "rev-vdW-DF2": 0.38, "r²SCAN+rVV10": 0.4, "optB88-vdW": 0.4, "RPBE": 0.36}], "agreement": {"margin": 0.05, "all methods but RPBE": {"on_each_member's_sign": {"agree": 3, "disagree": 0}, "on_each_pair's_order": {"agree": 1, "disagree": 1, "too_close_to_tell": 1}}, "all methods": {"on_each_member's_sign": {"agree": 3, "disagree": 0}, "on_each_pair's_order": {"agree": 0, "disagree": 1, "too_close_to_tell": 2}}, "r²SCAN+rVV10 against rev-vdW-DF2": {"on_each_member's_sign": {"agree": 3, "disagree": 0}, "on_each_pair's_order": {"agree": 2, "disagree": 0, "too_close_to_tell": 1}, "mean_difference": -0.0133, "mean_absolute_difference_as_percent_of_the_mean_size": 7.8, "mean_absolute_difference_in_changes_between_members_as_percent_of_their_mean_size": 50.0}, "optB88-vdW against rev-vdW-DF2": {"on_each_member's_sign": {"agree": 3, "disagree": 0}, "on_each_pair's_order": {"agree": 1, "disagree": 0, "too_close_to_tell": 2}, "mean_difference": 0.0733, "mean_absolute_difference_as_percent_of_the_mean_size": 21.6, "mean_absolute_difference_in_changes_between_members_as_percent_of_their_mean_size": 80.0}, "RPBE against rev-vdW-DF2": {"on_each_member's_sign": {"agree": 3, "disagree": 0}, "on_each_pair's_order": {"agree": 0, "disagree": 0, "too_close_to_tell": 3}, "mean_difference": 0.05, "mean_absolute_difference_as_percent_of_the_mean_size": 18.6, "mean_absolute_difference_in_changes_between_members_as_percent_of_their_mean_size": 120.0}}}]}